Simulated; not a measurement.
{"conductor": "TiC (rock salt)", "boundary": "Σ3 (112)[1-10] symmetric tilt boundary", "disorientation_deg": 60.0, "series": ["The resistance of grain boundaries in TiC (rock salt): symmetric tilt about [1-10]", "The resistance of grain boundaries in TiC (rock salt): symmetric tilt about [-111]", "The resistance of grain boundaries in TiC (rock salt): the misorientation of the (111) twin, on other planes through [1-10]", "The resistance of the Σ3 (112)[1-10] symmetric tilt boundary in cubic conductors"], "method": "Landauer transmission at zero bias between two semi-infinite perfect crystals, from plane-wave PAW DFT in our DFT code, in r²SCAN, PBEsol and LAK (the meta-GGA of Lebeda, Aschebrock and Kümmel), all on one structure. The junction's potential comes from a slab of 156 atoms, with about 25 Å or more of each crystal, k-points that span 57 Å or more, Fermi–Dirac occupations at 300 K and no search for lower electronic states. Each crystal's potential comes from a bulk run of its own. The plane waves fade out smoothly around 390 eV in r²SCAN, 390 eV in PBEsol and 570 eV in LAK. The conductance per area, G, is averaged over the electrons' energies at 300 K, with the atoms at rest, and is summed over 1,484 inequivalent k-points in r²SCAN, which the program refined. With G₁ and G₂ the perfect crystals' ballistic conductances, the specific resistance is 1/G − (1/G₁ + 1/G₂)/2, a formula that takes the arriving electrons' directions to be randomised. 1 fΩ m² is 10⁻¹⁵ Ω m². In r²SCAN, PBEsol and LAK we left out the program's second self-consistent run, at 300 K and on refined k-points.", "structure_found_by": "The clean boundary is flat, ordered and at 0 K. 969 trials on interatomic potentials, ranked by the learned potential PET-MAD, proposed its forms, at the crystal's own composition. r²SCAN relaxed the best in a periodic bicrystal, whose boundaries are about 13 Å apart, and this is the lowest that ended soundly, or the simplest that ties with it. It was then set between two perfect crystals at r²SCAN's lattice, which were held at the offset of that bicrystal's grains, and r²SCAN relaxed the 19 Å between them again, in a slab with about 7 Å or more of each.", "tests": "On 15 ordered grain boundaries in 11 conductors, 25 Å of each crystal in the slab changed the resistance by at most 0.5%. Relaxing a region about 10 Å thicker around each of those boundaries changed its resistance by at most 2%. As a second code, SIESTA with TBtrans repeated 200 of our smaller ordered boundaries in PBEsol, on the same structures and by the same formula. Of those, 95 had a guest, and 183 were drawn at random. It gave no result on 2 more. Our DFT code's whole resistance differed from SIESTA's by a median 1.3%, and by at most 20%.", "lab_check": "We found no usable measurement of the resistance of a boundary or fault in such a compound. On elemental metals' clean boundaries this method missed its lab check, as in earlier studies, since real polycrystals resisted up to several times as much.", "results": {"r²SCAN": {"specific_resistance_fOhm_m2": 29.9, "conductance_per_fOhm_m2": 0.03038, "perfect_crystal's_ballistic_conductance_per_fOhm_m2": 0.328, "percent_of_channels_reflected": 90.7, "program's_estimate_of_the_k_sum's_error_in_the_conductance_percent": 0.9}, "PBEsol": {"specific_resistance_fOhm_m2": 24.5, "conductance_per_fOhm_m2": 0.03632, "perfect_crystal's_ballistic_conductance_per_fOhm_m2": 0.325, "percent_of_channels_reflected": 88.8, "program's_estimate_of_the_k_sum's_error_in_the_conductance_percent": 0.9}, "LAK": {"specific_resistance_fOhm_m2": 31.0, "conductance_per_fOhm_m2": 0.02941, "perfect_crystal's_ballistic_conductance_per_fOhm_m2": 0.332, "percent_of_channels_reflected": 91.1, "program's_estimate_of_the_k_sum's_error_in_the_conductance_percent": 0.9}}, "range_across_methods_as_percent_of_their_mean": 23.0, "resistivity_that_one_such_boundary_across_a_line_every_10_nm_would_add_uOhm_cm": {"r²SCAN": 299, "PBEsol": 245, "LAK": 310}, "copper_calculated_likewise": {"boundary": "Σ5 (210)[001] symmetric tilt boundary", "specific_resistance_fOhm_m2": {"r²SCAN": 0.142, "PBEsol": 0.14, "LAK": 0.146}, "this_boundary's_over_that": {"r²SCAN": 210, "PBEsol": 170, "LAK": 210}}, "the_boundary": {"about": "In r²SCAN, for the clean boundary in the periodic bicrystal. A bond joins unlike atoms within 2.7 Å. An atom is disturbed if its neighbours lie, as a root mean square, over a tenth of the shortest bond from their places in either grain.", "lattice_constants_A": [4.328, 4.328, 4.328], "energy_J_m2": 2.003, "excess_volume_A3_per_A2": -0.01, "repeat's_area_A2": 22.9, "the_boundary's_plane_is": "a glide plane", "disturbed_atoms_per_nm2": 61.0, "net_bonds_missing_per_nm2": 0.0, "shortest_distances_A": {"bicrystal": {"C–C": 1.44, "C–Ti": 2.01, "Ti–Ti": 2.85}, "bulk": {"C–C": 3.06, "C–Ti": 2.16, "Ti–Ti": 3.06}}}, "its_electrons": {"method": "r²SCAN", "percent_reflected_at_0.15_eV_below_the_Fermi_level_at_it_and_0.15_eV_above": [85, 91, 90], "least_and_most_Bader_charge_e": {"between_the_crystals": {"C": [-1.88, -1.31], "Ti": [1.51, 1.79]}, "in_the_lower_crystal": {"C": -1.79, "Ti": 1.79}}}, "structure": {"repeat_in_the_plane_A": [[3.0601, 0.0, 0.0], [0.0, 7.4956, 0.0]], "lower_crystal": {"fills_the_heights_below_A": 3.53, "vectors_A": [[-3.0601, 0.0, 0.0], [0.0, -7.4956, 0.0], [1.53, -2.4985, 0.8834]], "atoms_A": [["Ti", 1.53, 4.372, 3.089], ["C", 1.53, 5.622, 6.622]]}, "atoms_between_A": [["C", 0.0, 5.623, 3.965], ["Ti", 0.0, 1.874, 3.968], ["C", 1.53, 3.122, 4.85], ["Ti", 1.53, 6.87, 4.847], ["C", 0.0, 0.624, 5.738], ["Ti", 0.0, 4.374, 5.731], ["C", 1.53, 5.618, 6.616], ["Ti", 1.53, 1.875, 6.6], ["Ti", 0.0, 6.867, 7.478], ["C", 0.0, 3.122, 7.501], ["Ti", 1.53, 4.369, 8.367], ["C", 1.53, 0.611, 8.396], ["Ti", 0.0, 1.894, 9.225], ["C", 0.0, 5.625, 9.291], ["Ti", 1.53, 6.863, 10.062], ["C", 1.53, 3.119, 10.146], ["Ti", 0.0, 4.347, 11.0], ["C", 0.0, 0.665, 11.063], ["Ti", 1.53, 1.848, 11.842], ["C", 1.53, 5.489, 12.198], ["Ti", 0.0, 6.948, 12.66], ["C", 1.53, 4.141, 12.701], ["C", 1.53, 0.393, 13.787], ["Ti", 0.0, 3.201, 13.828], ["C", 1.53, 1.741, 14.29], ["Ti", 1.53, 5.596, 14.646], ["C", 0.0, 4.413, 15.425], ["Ti", 0.0, 0.599, 15.487], ["C", 1.53, 6.866, 16.342], ["Ti", 1.53, 3.115, 16.426], ["C", 0.0, 1.877, 17.197], ["Ti", 0.0, 5.642, 17.263], ["C", 1.53, 4.359, 18.092], ["Ti", 1.53, 0.621, 18.121], ["C", 0.0, 6.87, 18.987], ["Ti", 0.0, 3.119, 19.01], ["C", 1.53, 1.87, 19.872], ["Ti", 1.53, 5.623, 19.888], ["C", 0.0, 4.371, 20.75], ["Ti", 0.0, 0.626, 20.757], ["C", 1.53, 6.87, 21.638], ["Ti", 1.53, 3.122, 21.641], ["C", 0.0, 1.875, 22.523], ["Ti", 0.0, 5.622, 22.52]], "upper_crystal": {"fills_the_heights_above_A": 22.958, "vectors_A": [[3.0601, 0.0, 0.0], [0.0, 7.4956, 0.0], [-1.53, 2.4985, 0.8834]], "atoms_A": [["Ti", 1.53, 3.123, 16.332], ["C", 1.53, 1.874, 19.866]]}}, "run_times": ["r²SCAN relaxation between two leads, in our DFT code (76 atoms): 10 s on one H100.", "r²SCAN transmission in our DFT code (156 atoms): 93 s on one H100.", "PBEsol transmission in our DFT code (156 atoms): 87 s on one H100.", "LAK transmission in our DFT code (156 atoms): 107 s on one H100."]}